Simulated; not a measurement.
{"material": "amorphous Nb₀.₆Ga₀.₄O₂.₁ on GaN", "family": "amorphous insulators on GaN and silicon carbide", "design": {"channel": "GaN", "host": "Nb", "guest": "Ga", "share": 0.4, "nitrogen": 0}, "what": "band alignment of amorphous Nb₀.₆Ga₀.₄O₂.₁ on GaN(0001)", "method": "The line-up is the mean of 10 stacks in r²SCAN, and the insulator's edges are the median of 6 vibrating cells in dielectric-dependent PBE0. All were quenched with the learned potential PET-MAD. The channel's edges are HSE06's, with spin–orbit coupling. The code is our DFT code, but for the channel's lattice and spin–orbit shift and the permittivity, which are VASP's. The interfaces are abrupt, with no interlayer. A stack has a gap if r²SCAN gives it over 0.3 eV at its one k-point. The others are averaged in, and the barriers are unsound if they are the majority. The optical permittivity is from r²SCAN in VASP.", "check_against_measurements": {"summary": "Barriers for holes were compared with 18 photoemission values from three groups, mostly of simple oxides on GaN. A change of insulator within one group's values was 0.63 eV off, against 1.03 eV for predicting no change, but among the metal oxides alone it was hardly better than predicting no change. Barriers for electrons failed the same check (1.6 eV off, no better than no change), and oxynitrides, the interface's own dipole and the other properties are unchecked.", "properties": {"barrier for holes": {"bar": "missed, with an error in a change of 0.63 eV, where 0.5 was allowed and predicting no change gives 1.03", "least_change_taken_as_resolved": "0.65 eV"}}, "failed": {"barrier for electrons": "an error in a change of 1.63 eV, against a bar of 0.50 and 1.60 for predicting no change"}}, "known_limit": "Against 12 measured cases on GaN and SiC, ten of this method's conduction edges were within about 0.8 eV, as often high as low. MgO's was about 3 eV too low, and that of an oxide of Al and Ti 1.5 eV too high. So a change in the barrier for electrons between insulators was no better than predicting none.", "caveats": ["By our own rule, a cell is partly crystallised if its cations' strongest Bragg peak is over half a perfect crystal's. Glassy ones have 0.15 to 0.4 of it, and some lie between.", "The hybrid's gaps of these glasses can miss those of real films by about 2 eV either way. Silica's is 9.9 eV against a measured 8.9 (Afanas'ev and Stesmans, 2000), and MgO's barriers on GaN are 2.3 eV for holes and 0.1 for electrons, against a measured 1.2 and 2.8 (Supardan and colleagues, 2019)."], "percent_of_stacks_with_a_gap": 100.0, "channel_gap_ev": 3.154, "values": {"electron_barrier_ev": 0.848, "hole_barrier_ev": 1.55, "insulator_gap_ev": 5.551}, "standard_errors_of_sampling": {"electron_barrier_ev": 0.167, "hole_barrier_ev": 0.149, "insulator_gap_ev": 0.186}, "partly_crystallised_but_counted_with_the_rest": {"stacks": "0 of 10", "cells_of_the_glass": "0 of 6"}, "definitions": "The barrier for holes is the channel's valence edge less the insulator's, and that for electrons is the insulator's conduction edge less the channel's. By our own rule, the glass's valence edge passes over one filled level for every 20 anions, which in oxides usually puts it 0.2 to 0.7 eV under the highest, and with nitrogen can put it further. Its conduction edge passes over up to as many empty levels that are spread over fewer than ten atoms.", "run_times": ["r²SCAN and HSE06 on the channel's crystal in our DFT code (4 atoms): 11 s on 16 vCPUs (Intel Xeon).", "melt, quench and vibrations of the glass with PET-MAD, 6 runs (105 atoms): 1,709 to 2,204 s each on 4 vCPUs (AMD EPYC, Intel Xeon).", "r²SCAN relaxation of the glass in our DFT code, 6 runs (105 atoms): 209 to 713 s each on 16 vCPUs (AMD EPYC).", "levels of the glass in our DFT code, once with HSE06 and twice with dielectric-dependent PBE0, 6 runs (105 atoms): 362 to 730 s each on 16 vCPUs (AMD EPYC, Intel Xeon).", "melt and quench of the insulator on the channel with PET-MAD, 10 runs (289 atoms): 791 to 2,173 s each on 16 vCPUs (AMD EPYC, Intel Xeon).", "r²SCAN relaxation of the stack in our DFT code, 10 runs (379 atoms): 375 to 1,860 s each on 16 vCPUs (AMD EPYC, Intel Xeon)."]}